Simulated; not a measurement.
{"formula": "Ta2Rh2GaSb", "space_group": "I-42d", "property": "elastic stiffness", "method": {"name": "r²SCAN, from the stresses under strains of about 1% with the atoms relaxed, at 0 K", "program": "dft", "known_error": "In our tests of r²SCAN on semiconductors and insulators without moments, the bulk modulus was typically 6% from the measured one (167 crystals), and the shear modulus 4%, mostly too high (57)."}, "notes": ["The constants are the independent ones, in Voigt's notation, with x along a and y in the plane of a and b.", "The first three moduli are a polycrystal's, as Hill's means of Reuss's and Voigt's bounds, and they give the sound speeds and the Debye temperature. The hydrostatic bulk modulus is a single crystal's, in the limit of zero pressure. The minimum conductivity is Cahill's estimate of what vibrations alone would carry in the same solid fully disordered, at high temperature, and isn't the crystal's.", "An elastically stable crystal can still have unstable vibrations.", "The values leave out spin–orbit coupling.", "The remaining notes are on the crystal's structure and ground state.", "In an intermetallic compound, boride, carbide or silicide of a transition metal, the gap in r²SCAN can be too wide as well as too narrow."], "structure": {"cell": {"a": 6.063, "c": 12.086}, "sites": [["Ta", "8c", 0, 0, 0.244], ["Rh", "8d", 0.2476, 0.25, 0.125], ["Ga", "4a", 0, 0, 0], ["Sb", "4b", 0, 0, 0.5]], "relaxed_in": "r²SCAN", "starting_structure": "a calculated one from the Open Quantum Materials Database"}, "values": {"bulk_modulus_GPa": 185, "shear_modulus_GPa": 75.8, "young_modulus_GPa": 200, "poisson_ratio": 0.32, "elastically_stable": true, "elastic_constants_GPa": {"C11": 268, "C12": 145, "C13": 145, "C33": 264, "C44": 87.3, "C66": 88.8}, "density_g_per_cm3": 11.4, "hydrostatic_bulk_modulus_GPa": 185, "bulk_modulus_bounds_GPa": [185, 185], "shear_modulus_bounds_GPa": [74.6, 77.0], "universal_anisotropy_index": 0.16, "bulk_over_shear_modulus": 2.45, "young_moduli_along_x_y_z_GPa": [165, 165, 163], "linear_compressibilities_along_x_y_z_per_TPa": [1.78, 1.78, 1.84], "longitudinal_sound_speed_km_per_s": 5.02, "transverse_sound_speed_km_per_s": 2.58, "mean_sound_speed_km_per_s": 2.89, "debye_temperature_K": 326, "minimum_lattice_thermal_conductivity_W_per_m_K": 0.81}, "ground_state": {"method": "r²SCAN", "program": "dft", "energy_above_hull_meV_per_atom": 21, "magnetic_order": "none"}, "run_times": {"this_property": ["r²SCAN relaxation in a fixed cell for the elastic constants, 4 runs (12 atoms, 245 k-points, 4 steps): 31 to 45 s each on 16 vCPUs (AMD EPYC), summing to 2.5 min."]}}